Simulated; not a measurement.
{"formula": "IrV3O9", "space_group": "C2/c", "property": "point defect", "of": {"defect": "Ir vacancy"}, "method": {"name": "r²SCAN supercell at one k-point, searched from several starting structures in PBEsol, corrected for its size, and set against HSE06's band edges", "program": "VASP 6.6.1, with our DFT code for the band edges and the permittivity, and pydefect 0.10.1 for the correction"}, "notes": ["Charges from +1 to −3 were calculated, in a supercell of 78 atoms whose images lie 10.1 Å apart. There, at one mean-value k-point, away from Γ, VASP relaxed 31 defect structures with PBEsol, and then, with r²SCAN, the best at each charge that the defect held. A relaxation stops, often at its first step in the second functional, once it is predicted to gain under 4 meV more in the first or 8 meV in the second, and that gain is counted. One that runs out of steps may have up to 50 meV left. The size correction (after Kumagai and Oba) uses a static permittivity of 10.7 to 13.1 by axis.", "O₂ is taken as no richer than at 1000 K and 1 bar, and all else is at 0 K."], "caution": "Some of these results are doubtful; see the notes after them.", "values": {"host_band_gap_eV": 1.67, "stable_charges": [-2, -3], "further_charges_may_be_stable": true, "transition_levels": [{"charges": "-2/-3", "above_valence_band_eV": null, "below_conduction_band_eV": null}], "formation_energy_with_fermi_level_at_valence_band_top_eV": {"-2": null, "-3": 5.4}, "formation_energy_with_fermi_level_in_mid_gap_eV": 2.9, "growth_for_these_energies": {"favours_the_defect": "most", "chemical_potentials_from_elements_at_0_K_eV": {"Ir": -0.04}, "in_equilibrium_with": ["solid IrO₂ from the Materials Project", "solid V₂O₅ from our own calculations", "solid V₆O₁₃ from the Materials Project"]}}, "structure": {"cell": {"a": 14.072, "b": 6.981, "c": 10.053, "beta": 126}, "sites": [["Ir", "4c", 0.25, 0.25, 0], ["V", "4e", 0, 0.4746, 0.25], ["V", "8f", 0.1221, 0.1002, 0.1814], ["O", "4a", 0, 0, 0], ["O", "8f", 0.0732, 0.327, 0.1953], ["O", "8f", 0.1026, 0.3922, 0.9095], ["O", "8f", 0.1619, 0.0392, 0.8418], ["O", "8f", 0.2314, 0.1254, 0.1613]], "relaxed_in": "r²SCAN", "starting_structure": "a calculated one from the Alexandria database"}, "ground_state": {"method": "r²SCAN", "program": "our DFT code", "energy_above_hull_meV_per_atom": 4, "magnetic_order": "none"}, "notes_on_the_results": {"notes": ["Aligned by the mean electrostatic potential, HSE06's valence-band top lies 0.53 eV below r²SCAN's, and its conduction-band bottom 0.40 eV above r²SCAN's, whose gap is 0.73 eV with the supercell's settings. These values leave out spin–orbit coupling, which narrows the ground state's gap by 0.07 eV. Unless it is said below, a deep level stays put while those edges move, so its depth changes by that edge's shift.", "The level (−2/−3) isn't settled: at a charge of −2, no state was found that holds its hole, but with a calculated band mass of 1.6 free-electron masses that would be bound too tightly for a hydrogen-like model. It isn't known whether the defect can turn positive.", "At a charge of −3, its 6 nearest O (at first 1.98 Å away) move by 0.3 to 0.6 Å outwards.", "At a charge of −1 it or the atoms near it can rearrange, but the best such structure that was found misses being stable by 0.69 eV where it comes nearest: one O atom nearby moves 1.0 Å, and then has 1 O at 1.41 Å, while 5 other O atoms move 0.5 to 0.8 Å.", "These energies put the crystal 4 meV per atom above its competing phases of other formulas, which is within the functional's error, so it is taken as level with them, which narrows the chemical potentials' range or fixes them.", "At a charge of +1 and −1 at least one starting structure didn't settle, or rearranged the whole cell, and is left out. At a charge of −1 or above, the vacancy's holes can bond the anions around it in many ways. So further starting structures brought those anions together, or moved one towards the empty site. The most promising new structures, if any, were also relaxed in r²SCAN, and count where it finds them clearly lower. A still lower one isn't ruled out.", "These further numbers aren't settled. With a calculated band mass of 1.6 free-electron masses, a hydrogen-like model would bind the hole at a charge of −2 by roughly 1.4 eV, though it doesn't hold for so tight an orbit.", "Whether a charge more positive than −2 is stable isn't known, since that turns on an energy that this method can't give.", "These numbers aren't settled, and are only for information. With the Fermi level at the valence-band top, the formation energy came out at 4.74 eV or less at a charge of 0, 4.90 eV or less at −1 and 5.15 eV or less at −2. A bound isn't a run's energy, but that of the next charge with a weakly bound carrier added.", "The size correction reaches 1.7 eV, so the energy at a charge of −3 is less sure. Only the nearest neighbours are listed, so longer bonds may be left out.", "The remaining notes are on the crystal's structure and ground state.", "In our tests on compounds of Rh, Ir, Pd, Pt or Au with oxygen or a halogen, so narrow a gap in r²SCAN was typically 45 to 65% narrower than HSE06's, which may itself be too wide."], "on_the_method": {"known_error": "This sort of defect wasn't checked systematically, but donors' levels deeper than 0.1 eV were 0.4 eV from measured ones on average, and anion vacancies' 0.6 eV; formation energies were 0.5 eV off for Schottky and Frenkel pairs, nearly all in halides, and a like calculation of neutral oxygen vacancies was 0.8 eV off."}}, "run_times": {"this_property": ["Our DFT code, r²SCAN single point (26 atoms, 30 k-points): 15 s on 4 vCPUs (Intel Xeon).", "Our DFT code, HSE06 single point with band energies (26 atoms, 45 k-points, bands at 3 k-points): 7.9 min on 16 vCPUs (Intel Xeon).", "Our DFT code, r²SCAN single point with band energies (26 atoms, 60 k-points, bands at 4 k-points): 13 s on 16 vCPUs (Intel Xeon).", "Our DFT code, r²SCAN DFPT Γ-point phonons, permittivity and Born charges with their ground state (26 atoms, 60 k-points, further k-points of its own for the field's response): 5.2 min on 16 vCPUs (Intel Xeon).", "pydefect, finite-size charge corrections, 31 runs: 1 to 3 s each on 4 vCPUs, summing to 67 s.", "Its runs, timed or not, include those on the perfect crystal, and any on an element, but not those behind its hull of competing phases."]}}